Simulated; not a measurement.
{"formula": "Ni4Rh4Zn", "space_group": "I4/mmm", "property": "orbital make-up of the electronic states", "method": {"name": "r²SCAN, with Löwdin's projections of the states", "program": "our DFT code", "known_error": "In our tests on 61 crystals, our DFT code and VASP agreed within 0.05 eV on a centre and 1 point on a share nine times in ten, but another choice of orbitals often changes a share by 10 to 60% of itself, and typically moves a centre by 0.1 eV, or by 0.3 for an early metal's d and 0.7 for a metal's p."}, "notes": ["Our DFT code projects the states on free atoms' orbitals, made orthogonal by Löwdin's method, and our own script averages over energy, so counts and shares are approximate.", "A shell's centre is the mean energy of the middle 80% of its filled states, over all its element's atoms, and its marks are the means around their 10% and 90% points. Its count includes its share of the bonds, so a formally empty shell has one too.", "In our tests against measurement (in arXiv:1505.05245 and arXiv:2007.11150), r²SCAN put the d states of Zn and Cd 1.6 to 3.2 eV too high.", "Energies are from the Fermi level, and states are counted down to −12 eV, or −17 for Zn 3d. A shell may have gaps between its marks, so its centre is a mean and needn't be a level. Weight in a distant band can pull a mark far out, and the centre too.", "Densities of states are of both spins, and are converged to about 5%, except beside narrow peaks and in dips. Those at the Fermi level are averaged over about 0.1 eV, so beside a steep edge they take in its tail.", "The rest of the states lies in shells that aren't named, such as most elements' outer s, or in no orbital, as between the atoms. Most metals' empty p shells aren't projected on, so their neighbours' counts and shares take in part of that weight.", "The remaining notes are on the crystal's structure and ground state.", "r²SCAN can give a metal moments that are too large, or that the real one lacks, and can choose the wrong order."], "caution": "The crystal's structure or ground state is in some doubt; see the notes after the results.", "structure": {"cell": {"a": 7.851, "c": 3.658}, "sites": [["Ni", "8i", 0.3407, 0, 0], ["Rh", "8h", 0.3309, 0.3309, 0], ["Zn", "2a", 0, 0, 0]], "relaxed_in": "r²SCAN", "starting_structure": "a calculated one from the Alexandria database"}, "values": {"filled_shells": {"Ni 3d": {"electrons_per_atom": 8.8, "centre_eV": -2.13, "lower_mark_eV": -4.1, "upper_mark_eV": -0.7}, "Rh 4d": {"electrons_per_atom": 8.3, "centre_eV": -3.02, "lower_mark_eV": -5.3, "upper_mark_eV": -0.7}, "Zn 3d": {"electrons_per_atom": 10.0, "centre_eV": -7.36, "lower_mark_eV": -7.5, "upper_mark_eV": -6.4}}, "states_at_the_fermi_level_per_eV_per_atom": 0.73, "mean_states_per_eV_per_atom_in_ranges_from_the_fermi_level": {"−1.5 to 0 eV": 1.55, "−0.3 to 0 eV": 0.95, "0 to 0.3 eV": 0.79, "0 to 1.5 eV": 0.73}, "shares_at_the_fermi_level_percent": {"Ni 3d": 46, "Rh 4d": 44, "the rest": 10}, "states_at_the_fermi_level_per_eV_per_atom_of_its_element": {"Ni 3d": 0.75, "Rh 4d": 0.72, "Zn 3d": 0.014}}, "ground_state": {"method": "r²SCAN", "program": "our DFT code", "energy_above_hull_meV_per_atom": 55, "magnetic_order": "ferromagnetic"}, "notes_on_the_results": {"notes": ["Within 1.5 eV of the Fermi level the density of states, per eV and atom and averaged over about 0.1 eV, is highest (2.09) at −1.05 eV. Within 1.5 eV of the Fermi level it is lowest (0.31) at +1.40 eV.", "The remaining notes are on the crystal's structure and ground state.", "The ground state leaves out spin–orbit coupling, which is strong on Rh, and can change or remove the moments, and with them the order and any gap."]}, "run_times": {"this_property": ["Our DFT code, r²SCAN single point with density of states (9 atoms, 11×11×11 k-mesh, 20×20×20 k-mesh for the density of states, spin-polarised): 93 s on 16 vCPUs (AMD EPYC)."]}}